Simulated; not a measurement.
{"formula": "Sc2Cd2C", "space_group": "R-3m", "property": "orbital make-up of the electronic states", "method": {"name": "r²SCAN, with Löwdin's projections of the states", "program": "our DFT code", "known_error": "In our tests on 61 crystals, our DFT code and VASP agreed within 0.05 eV on a centre and 1 point on a share nine times in ten, but another choice of orbitals often changes a share by 10 to 60% of itself, and typically moves a centre by 0.1 eV, or by 0.3 for an early metal's d and 0.7 for a metal's p."}, "notes": ["Our DFT code projects the states on free atoms' orbitals, made orthogonal by Löwdin's method, and our own script averages over energy, so counts and shares are approximate.", "A shell's centre is the mean energy of the middle 80% of its filled states, over all its element's atoms, and its marks are the means around their 10% and 90% points. Its count includes its share of the bonds, so a formally empty shell has one too.", "In our tests against measurement (in arXiv:1505.05245 and arXiv:2007.11150), r²SCAN put the d states of Zn and Cd 1.6 to 3.2 eV too high.", "Energies are from the Fermi level, and states are counted down to −17 eV. A shell may have gaps between its marks, so its centre is a mean and needn't be a level. Weight in a distant band can pull a mark far out, and the centre too.", "Densities of states are of both spins, and are converged to about 5%, except beside narrow peaks and in dips. Those at the Fermi level are averaged over about 0.1 eV, so beside a steep edge they take in its tail.", "The rest of the states lies in shells that aren't named, such as most elements' outer s, or in no orbital, as between the atoms. Most metals' empty p shells aren't projected on, so their neighbours' counts and shares take in part of that weight.", "The d shell of Sc is wide enough to take in part of the neighbours' states, so its weight in the filled states and at the Fermi level can be too high."], "values": {"filled_shells": {"Sc 3d": {"electrons_per_atom": 1.8, "centre_eV": null, "lower_mark_eV": null, "upper_mark_eV": -0.3}, "Cd 4d": {"electrons_per_atom": 10.0, "centre_eV": -9.09, "lower_mark_eV": -9.5, "upper_mark_eV": -8.7}, "C 2p": {"electrons_per_atom": 3.5, "centre_eV": -2.47, "lower_mark_eV": -3.7, "upper_mark_eV": -1.6}}, "states_at_the_fermi_level_per_eV_per_atom": 0.53, "mean_states_per_eV_per_atom_in_ranges_from_the_fermi_level": {"−1.5 to 0 eV": 0.34, "−0.3 to 0 eV": 0.52, "0 to 0.3 eV": 0.57, "0 to 1.5 eV": 0.55}, "shares_at_the_fermi_level_percent": {"Sc 3d": 63, "C 2p": 2, "the rest": 35}, "states_at_the_fermi_level_per_eV_per_atom_of_its_element": {"Sc 3d": 0.82, "Cd 4d": 0.006, "C 2p": 0.061}}, "structure": {"cell": {"a": 3.301, "c": 30.186}, "sites": [["Sc", "6c", 0, 0, 0.374], ["Cd", "6c", 0, 0, 0.1262], ["C", "3a", 0, 0, 0]], "relaxed_in": "r²SCAN", "starting_structure": "a calculated one from the Alexandria database"}, "ground_state": {"method": "r²SCAN", "program": "our DFT code", "energy_above_hull_meV_per_atom": 5, "magnetic_order": "none"}, "notes_on_the_results": {"notes": ["Part of Sc 3d lies far down, among the s bands, which pull its lower mark down to −6.8 eV, and can pull its centre too, which comes out at −2.15 eV, so neither is given as a value.", "Within 1.5 eV of the Fermi level the density of states, per eV and atom and averaged over about 0.1 eV, is highest (0.74) at +1.25 eV. Within 1.5 eV of the Fermi level it is lowest (0.26) at −1.35 eV."]}, "run_times": {"this_property": ["Our DFT code, r²SCAN single point with density of states (5 atoms, 12×12×12 k-mesh, 23×23×23 k-mesh for the density of states): 13 s on 16 vCPUs (AMD EPYC)."]}}